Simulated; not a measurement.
{"formula": "Si", "space_group": "Fd-3m", "property": "a dopant's or impurity's charge states, levels and formation energy", "of": {"defect": "Nb on Si's site"}, "series": ["Guests on Si's site in Si (Fd-3m)", "Nb on Si's site in different crystals"], "results": {"r²SCAN": {"method": {"name": "r²SCAN supercell at one k-point, searched from several starting structures in PBEsol, corrected for its size, and set against HSE06's band edges, with the energies of the states that are stable or nearly so from a larger supercell of 128 atoms at four k-points", "program": "VASP 6.6.1 for the supercells and the alignment of the band edges, and our DFT code for the host's permittivities, gap in HSE06 and competing phases, with our own scripts for the search, the relaxations and the size correction", "known_error": "As it's run here, against 33 measured levels of 4d and 5d metals on a site (21 in Si or Ge), this method was 0.18 eV off on average, or 14% of the gap (35% at worst), and mostly too high, where guessing mid-gap is 26% off. Any that it didn't find in the gap (5) count as at its edge. That passed our mark. The tests of the method as it's run here weren't blind: the calculation, and our rules for which values count, were refined after results on those cases had been seen, though nothing was fitted to them. Formation energies were checked only for 8 interstitial 3d metals in Si, and were 0.43 eV (16%) from measured ones on average, and mostly too low.", "formation_energies": "They are VASP's, all lowered by 0.01 eV, which is our DFT code's difference from it on single points at a charge of 0, each with its own elements. That is because VASP's PAW files here are lighter."}, "values": {"host_band_gap_in_HSE06_eV": 1.14, "stable_charges": [1, 0, -1], "transition_levels": [{"charges": "+1/0", "above_valence_band_eV": 0.42, "below_conduction_band_eV": 0.72}, {"charges": "0/-1", "above_valence_band_eV": 0.71, "below_conduction_band_eV": 0.43}], "formation_energy_with_fermi_level_at_valence_band_top_eV": {"+1": 4.32, "0": 4.74, "-1": 5.45}, "formation_energy_with_fermi_level_in_mid_gap_eV": 4.74, "growth_for_these_energies": {"favours_the_defect": "most", "chemical_potentials_from_elements_at_0_K_eV": {"Nb": -1.6, "Si": 0.0}, "in_equilibrium_with": ["solid NbSi₂ from the Materials Project"]}, "unpaired_electrons": {"+1": 0, "0": 1, "-1": 2}}, "bader_charges": {"method": "Bader's partition of r²SCAN's density in our DFT code, on VASP's structures and spins, in units of e. They are usually much smaller than formal charges.", "doubt": "For this defect, or for many in silicon, our DFT code warned of the partition, or left some electrons in basins without a nucleus. So all these charges may be far off.", "by_the_cell's_charge": {"+1": {"guest": 0.86, "atom_that_it_replaces": 0.0, "nearest_neighbours": [{"element": "Si", "count": 4, "mean_charge": -0.21, "in_the_perfect_crystal": 0.0}]}, "0": {"guest": 0.86, "atom_that_it_replaces": 0.0, "nearest_neighbours": [{"element": "Si", "count": 4, "mean_charge": -0.19, "in_the_perfect_crystal": 0.0}]}, "−1": {"guest": 0.8, "atom_that_it_replaces": 0.0, "nearest_neighbours": [{"element": "Si", "count": 4, "mean_charge": -0.05, "in_the_perfect_crystal": 0.0}]}}}, "second_code": {"method": "Our DFT code repeated the stable states in r²SCAN as single points on VASP's structures and spins, with its own PAW files and its own energies of the elements. It then searched each for a lower electronic state, with the spin free and the atoms held. The structures, the band edges, any change in a larger supercell and any hydrogen-like estimate are taken from the first calculation, so those aren't checked.", "levels_above_valence_band": {"(+1/0)": {"VASP_eV": 0.42, "dft_eV": 0.42, "difference_as_percent_of_the_gap": 0.3}, "(0/−1)": {"VASP_eV": 0.71, "dft_eV": 0.7, "difference_as_percent_of_the_gap": -0.7}}, "formation_energy_from_the_elements_in_mid_gap": {"VASP_eV": 3.14, "dft_eV": 3.13, "difference_as_percent": -0.3}, "search_by_charge": {"+1": "It found no state more than 0.05 eV lower.", "0": "It found no state more than 0.05 eV lower.", "−1": "It found no state more than 0.05 eV lower."}}, "g0w0": {"method": "Our DFT code ran G₀W₀ from r²SCAN, without spin–orbit coupling, on the host's own cell, with a k-mesh of 5×5×5, and on the defect's closed shells, with the supercell's 54 sites and one k-point. A closed shell's quasiparticle gives the level with the atoms held, and our own code corrects that for the cell's size, taking its charge as a point. VASP's energy of the relaxation that follows is added where an electron leaves, and subtracted where one arrives. A level that takes several electrons at once is the mean of its steps. These levels weren't converged in the cell's size or checked against measurements, and a d or f level can depend strongly on the functional from which G₀W₀ starts.", "host's_gap_eV": 1.29, "levels": {"(+1/0)": {"r²SCAN's_level_as_percent_of_HSE06's_gap": 37, "G₀W₀'s_level_above_its_valence_band_eV": 0.51, "as_percent_of_its_gap": 40, "steps": [{"from_charge": 1, "to_charge": 0, "G₀W₀'s_level_with_the_atoms_held_eV": 0.92, "r²SCAN's_relaxation_energy_eV": 0.26, "change_in_a_larger_supercell_eV": -0.15}]}}}}, "HSE06": {"method": {"name": "HSE06 supercell at one k-point, with the atoms relaxed from where r²SCAN left them after a search in PBEsol, and corrected for its size, with r²SCAN's changes of energy in a larger supercell of 128 atoms at four k-points", "program": "Our DFT code, after the semilocal runs in VASP 6.6.1, with our own scripts for the search, the relaxations and the size correction", "known_error": "As it's run here, against 33 measured levels of 4d and 5d metals on a site (21 in Si or Ge), this method was 0.12 eV off on average, or 10% of the gap (32% at worst), and mostly too high, where guessing mid-gap is 26% off. Any that it didn't find in the gap (6) count as at its edge. That passed our mark. The tests of the method as it's run here weren't blind: the calculation, and our rules for which values count, were refined after results on those cases had been seen, though nothing was fitted to them."}, "values": {"host_band_gap_eV": 1.14, "stable_charges": [1, 0, -1], "transition_levels": [{"charges": "+1/0", "above_valence_band_eV": 0.34, "below_conduction_band_eV": 0.8}, {"charges": "0/-1", "above_valence_band_eV": 0.68, "below_conduction_band_eV": 0.46}], "capture_of_a_carrier": {"charge_before": -1, "captures": "hole", "zero_phonon_line_eV": 0.68, "relaxation_energy_eV": 0.11, "mean_phonon_energy_meV": 39, "huang_rhys_factor": 2.8, "classical_barrier_to_nonradiative_capture_eV": 0.73, "emission_peak_if_radiative_eV": 0.57, "emission_width_at_300_K_eV": 0.19}}}, "DD-RSH-CAM": {"method": {"name": "DD-RSH-CAM supercell at one k-point, with the atoms relaxed from where r²SCAN left them after a search in PBEsol, and corrected for its size, with r²SCAN's changes of energy in a larger supercell of 128 atoms at four k-points", "program": "Our DFT code, after the semilocal runs in VASP 6.6.1, with our own scripts for the search, the relaxations and the size correction", "known_error": "As it's run here, against 31 measured levels of 4d and 5d metals on a site (21 in Si or Ge), this method was 0.17 eV off on average, or 13% of the gap (32% at worst), and mostly too high, where guessing mid-gap is 25% off. Any that it didn't find in the gap (6) count as at its edge. That passed our mark. It gave no value for 2 more. The tests of the method as it's run here weren't blind: the calculation, and our rules for which values count, were refined after results on those cases had been seen, though nothing was fitted to them."}, "values": {"host_band_gap_eV": 1.09, "stable_charges": [1, 0, -1], "transition_levels": [{"charges": "+1/0", "above_valence_band_eV": 0.36, "below_conduction_band_eV": 0.73}, {"charges": "0/-1", "above_valence_band_eV": 0.64, "below_conduction_band_eV": 0.45}], "capture_of_a_carrier": {"charge_before": -1, "captures": "hole", "zero_phonon_line_eV": 0.64, "relaxation_energy_eV": 0.12, "mean_phonon_energy_meV": 39, "huang_rhys_factor": 3.1, "classical_barrier_to_nonradiative_capture_eV": 0.58, "emission_peak_if_radiative_eV": 0.52, "emission_width_at_300_K_eV": 0.2}}}}, "formation_energy_from_the_elements_in_mid_gap": {"about": "The guest comes from its element at 0 K, and any atom that it replaces returns to its own, so no compound limits their chemical potentials. The Fermi level is in the middle of HSE06's gap, and each method has its own lowest charge there. The elements have r²SCAN's structures and magnetic orders in each method, but for weak moments and moves worth under 0.05 eV, and any change that r²SCAN found in a larger supercell is added in each. Unless it's noted otherwise, the r²SCAN and rev-vdW-DF2 values are VASP's, shifted by our DFT code's difference from it on single points in r²SCAN. The HSE06 value comes from the same code and supercells as its levels, with no dispersion forces. The rev-vdW-DF2 value comes from single points in VASP on r²SCAN's structures and spins, at each charge within 0.5 eV of the lowest in r²SCAN. HSE06's and rev-vdW-DF2's formation energies haven't been checked against measurements. The charge in mid-gap is 0 in r²SCAN, 0 in HSE06, +1 in rev-vdW-DF2. HSE06's value rests on elemental Nb, and a hybrid is poorly suited to a metal with partly filled d bands.", "r²SCAN": {"program": "VASP, shifted towards our DFT code", "charge": 0, "energy_eV": 3.13}, "HSE06": {"program": "our DFT code", "charge": 0, "energy_eV": 3.23, "by_charge_with_fermi_level_at_valence_band_top_eV": {"+1": 2.89, "0": 3.23, "−1": 3.91}}, "rev-vdW-DF2": {"program": "VASP, shifted towards our DFT code", "charge": 1, "energy_eV": 3.32}, "agreement": {"on_the_sign": "they agree", "spread_eV": 0.19, "spread_as_percent_of_the_mean_size": 6}}, "explaining_quantities": {"about": "These are for the first supercell, and the charges that came out stable, except those whose energy is only an estimate. Each functional relaxes from the last one's structure, and stops once it's predicted to gain under 8 meV more (16 in r²SCAN, after its first step), so distances may be a few hundredths of an Å off its own minimum, or still the last one's. One k-point can split bonds that should be equal, by as much as 6% for a soft centre in a narrow gap, and so a splitting of that size doesn't show a real distortion. A guest's move off its site may be false too. Orbitals are Kohn–Sham ones at the supercell's one k-point, which misses the band edges, and count from that functional's own valence-band top with no correction for the cell's charge, so they aren't transition levels. The nearest atoms needn't all be bonded.", "host_band_edges_on_r²SCAN's_structure_with_the_mean_potentials_aligned": {"r²SCAN": {"valence_band_top_eV": 0.0, "conduction_band_bottom_eV": 0.79}, "HSE06": {"valence_band_top_eV": -0.26, "conduction_band_bottom_eV": 0.88}}, "host_static_permittivity_in_r²SCAN_principal_values": [11.7, 11.7, 11.7], "r²SCAN": {"moments_and_shares": "within VASP's atomic spheres", "nearest_atoms_of_the_replaced_atom_Å": {"Si": [2.35, 2.35, 2.36, 2.36]}, "by_charge": {"+1": {"nearest_atoms_Å": {"Si": [2.46, 2.46, 2.46, 2.8]}, "guest_off_its_site_Å": 0.89, "largest_move_of_a_host_atom_Å": 0.45, "the_cell's_moment_μB": 0, "highest_filled_orbital": {"eV": -0.24, "percent_on_the_guest": 12}, "lowest_empty_orbital": {"eV": 0.77, "percent_on_the_guest": 75}}, "0": {"nearest_atoms_Å": {"Si": [2.48, 2.48, 2.51, 2.56]}, "guest_off_its_site_Å": 0.28, "largest_move_of_a_host_atom_Å": 0.25, "the_cell's_moment_μB": 1, "moment_on_the_guest_μB": 0.65, "highest_filled_orbital": {"eV": 0.03, "percent_on_the_guest": 79}, "lowest_empty_orbital": {"eV": 0.67, "percent_on_the_guest": 78}}, "-1": {"nearest_atoms_Å": {"Si": [2.47, 2.47, 2.5, 2.51]}, "largest_move_of_a_host_atom_Å": 0.19, "the_cell's_moment_μB": 2, "moment_on_the_guest_μB": 1.14, "highest_filled_orbital": {"eV": 0.39, "percent_on_the_guest": 78}, "lowest_empty_orbital": {"eV": 1.23, "percent_on_the_guest": 10}}}}, "HSE06": {"moments_and_shares": "Hirshfeld's and Voronoi's, in our DFT code", "nearest_atoms_of_the_replaced_atom_Å": {"Si": [2.35, 2.35, 2.36, 2.36]}, "by_charge": {"+1": {"nearest_atoms_Å": {"Si": [2.45, 2.46, 2.46, 2.78]}, "guest_off_its_site_Å": 0.87, "largest_move_of_a_host_atom_Å": 0.45, "the_cell's_moment_μB": 0, "highest_filled_orbital": {"eV": -0.32, "percent_on_the_guest": 6}, "lowest_empty_orbital": {"eV": 1.23, "percent_on_the_guest": 45}}, "0": {"nearest_atoms_Å": {"Si": [2.46, 2.46, 2.5, 2.54]}, "guest_off_its_site_Å": 0.27, "largest_move_of_a_host_atom_Å": 0.24, "the_cell's_moment_μB": 1, "moment_on_the_guest_μB": 0.77, "highest_filled_orbital": {"eV": -0.18, "percent_on_the_guest": 54}, "lowest_empty_orbital": {"eV": 1.19, "percent_on_the_guest": 49}}, "-1": {"nearest_atoms_Å": {"Si": [2.45, 2.45, 2.49, 2.5]}, "largest_move_of_a_host_atom_Å": 0.17, "the_cell's_moment_μB": 2, "moment_on_the_guest_μB": 1.39, "highest_filled_orbital": {"eV": 0.26, "percent_on_the_guest": 55}, "lowest_empty_orbital": {"eV": 1.61, "percent_on_the_guest": 3}}}}, "DD-RSH-CAM": {"moments_and_shares": "Hirshfeld's and Voronoi's, in our DFT code", "nearest_atoms_of_the_replaced_atom_Å": {"Si": [2.35, 2.35, 2.36, 2.36]}, "by_charge": {"+1": {"nearest_atoms_Å": {"Si": [2.45, 2.45, 2.46, 2.77]}, "guest_off_its_site_Å": 0.88, "largest_move_of_a_host_atom_Å": 0.47, "the_cell's_moment_μB": 0, "highest_filled_orbital": {"eV": -0.3, "percent_on_the_guest": 5}, "lowest_empty_orbital": {"eV": 1.2, "percent_on_the_guest": 41}}, "0": {"nearest_atoms_Å": {"Si": [2.46, 2.46, 2.5, 2.54]}, "guest_off_its_site_Å": 0.28, "largest_move_of_a_host_atom_Å": 0.24, "the_cell's_moment_μB": 1, "moment_on_the_guest_μB": 0.78, "highest_filled_orbital": {"eV": -0.22, "percent_on_the_guest": 53}, "lowest_empty_orbital": {"eV": 1.16, "percent_on_the_guest": 48}}, "-1": {"nearest_atoms_Å": {"Si": [2.45, 2.45, 2.49, 2.5]}, "largest_move_of_a_host_atom_Å": 0.17, "the_cell's_moment_μB": 2, "moment_on_the_guest_μB": 1.4, "highest_filled_orbital": {"eV": 0.19, "percent_on_the_guest": 54}, "lowest_empty_orbital": {"eV": 1.55, "percent_on_the_guest": 3}}}}}, "structure": {"host": {"relaxed_in": "r²SCAN", "relaxed_by": "our DFT code", "origin_choice": 2, "cell": {"a": 5.444}, "sites": [["Si", "8a", 0.125, 0.125, 0.125]], "starting_structure": "a measured one from the Crystallography Open Database"}, "defect_in_r²SCAN": {"supercell_vectors_Å": [[8.167, -8.167, 0.0], [8.167, 0.0, 8.167], [0.0, -8.167, 8.167]], "the_16_nearest_atoms_from_the_guest_by_charge_Å": {"+1": [["Si", -0.94, 2.1, 0.87], ["Si", -0.88, -0.89, -2.11], ["Si", 2.1, -0.95, 0.87], ["Si", 1.57, 1.58, -1.7], ["Si", -2.24, 0.51, 2.16], ["Si", 0.51, -2.24, 2.16], ["Si", -2.23, -2.24, -0.6], ["Si", -0.85, -0.85, 3.5], ["Si", -3.58, -0.86, 0.77], ["Si", -0.86, -3.58, 0.77], ["Si", 3.28, 0.52, 2.22], ["Si", 0.53, 3.28, 2.22], ["Si", -2.3, 3.27, -0.61], ["Si", 3.27, -2.3, -0.61], ["Si", -2.27, 0.52, -3.33], ["Si", 0.52, -2.28, -3.33]], "0": [["Si", 1.61, -1.41, 1.26], ["Si", -1.4, 1.62, 1.25], ["Si", -1.27, -1.27, -1.75], ["Si", 1.39, 1.39, -1.64], ["Si", -2.66, 0.1, 2.53], ["Si", 0.1, -2.67, 2.54], ["Si", -2.6, -2.6, -0.26], ["Si", 2.85, 0.11, 2.52], ["Si", 0.11, 2.86, 2.53], ["Si", 2.84, -2.65, -0.27], ["Si", -2.66, 2.84, -0.27], ["Si", 2.79, 2.79, -0.26], ["Si", 0.12, -2.64, -3.0], ["Si", -2.64, 0.12, -3.0], ["Si", 0.08, 2.8, -2.96], ["Si", 2.8, 0.08, -2.96]], "-1": [["Si", 1.48, -1.45, 1.34], ["Si", -1.45, 1.48, 1.34], ["Si", -1.39, -1.39, -1.55], ["Si", 1.4, 1.41, -1.54], ["Si", 0.01, -2.74, 2.62], ["Si", -2.74, 0.02, 2.62], ["Si", 2.76, 0.02, 2.62], ["Si", 0.02, 2.76, 2.62], ["Si", -2.72, -2.72, -0.16], ["Si", 2.75, -2.72, -0.13], ["Si", -2.72, 2.75, -0.13], ["Si", 2.74, 2.74, -0.16], ["Si", 0.01, -2.71, -2.85], ["Si", -2.71, 0.01, -2.85], ["Si", 2.73, 0.03, -2.85], ["Si", 0.02, 2.74, -2.85]]}}}, "notes": {"on all the methods": ["Charges from +1 to −1 were calculated, in a supercell of 54 atoms whose images lie 11.5 Å apart. There, at one mean-value k-point, away from Γ, VASP relaxed 44 defect structures with PBEsol, and then, with r²SCAN, the best at each charge that the defect held. A relaxation stops, often at its first step in the second functional, once it is predicted to gain under 4 meV more in the first or 8 meV in the second (16 after its first step), and that gain is counted. One that runs out of steps may have up to 50 meV left. The size correction (after Kumagai and Oba) uses a static permittivity of 11.7. Of the structures in PBEsol, 28 began from random distortions, at charges of +1, 0 and −1. Where PBEsol left other forms near the best there, the lowest few were relaxed in r²SCAN too. Next, three in PBEsol began from the best structure of a nearby charge. Of the forms from PBEsol, the best with the guest on its site was also relaxed in r²SCAN, however high it lay, at 0. That stage lowered the first supercell's own state by 0.09 eV at 0. Since the first supercell's size can decide between close structures, three more of them, at a charge of 0, were relaxed in r²SCAN in a larger one too. No clearly lower state came of that.", "Only the nearest neighbours are listed, so longer bonds may be left out.", "Every value leaves out spin–orbit coupling, which in r²SCAN narrows the host's gap by 0.02 eV (2%).", "The host was relaxed with its symmetry kept. On a coarser k-mesh that both codes took, VASP's gap with the supercell's PAW files differs from our DFT code's in HSE06 by +0.010 eV (+0.9%), and in DD-RSH-CAM by +0.034 eV (+3.1%).", "DD-RSH-CAM's share of exact exchange comes from the electronic permittivity in r²SCAN, and wasn't made self-consistent. Fitted to the screening in the random-phase approximation on r²SCAN's bands, its inverse range is 1.23 Å⁻¹.", "The search can still miss a lower structure. In 91 settled defects of a random sample, twelve further random starting structures at each charge that they held lowered the least energy at some Fermi level by over 0.1 eV in 11, in r²SCAN's first supercell. The median of those falls was 0.4 eV (17% of the gap), and the largest 1.9 eV. Counting unstable charges too, 27 of 424 states fell by over 0.1 eV. This record's values include no such further random structures.", "At a charge of 0, the search's last stage replaced its earlier state, for a gain of under 0.5 eV. That earlier state could still be the lower in a larger supercell or a hybrid.", "To scale any error here, 0.1 eV is 8.8% of this crystal's gap in HSE06. The tests and other runs of ours that the methods' notes cite mostly used earlier builds of the programs."], "on r²SCAN": ["Aligned by the mean electrostatic potential, HSE06's valence-band top lies 0.26 eV below r²SCAN's, and its conduction-band bottom 0.09 eV above r²SCAN's, whose gap is 0.79 eV with the supercell's settings. Unless it is said below, a deep level stays put while those edges move, so its depth changes by that edge's shift.", "With r²SCAN, VASP also relaxed the states that are stable or nearly so in a larger supercell, of 128 atoms whose images lie 15.4 Å apart, and corrected them likewise. That changed their energies by +0.32 eV at +1, +0.17 eV at 0 and 0.00 eV at −1. In that cell they and the perfect crystal were last relaxed with four k-points in place of one, which by itself changed their energies by up to 0.17 eV. The results include those changes, while the structures and the relaxation that follows a capture are the first cell's. Any other charge takes the change of the nearest one that was repeated. Counting from the valence-band top, the first cell alone gave (+1/0) at 0.57 eV; (0/−1) at 0.88 eV. A still larger cell might move (+1/0), (0/−1) and the formation energy by up to as much again, either way.", "At a charge of +1, it has 4 Si at 2.46 to 2.80 Å, where Si had 4 Si at 2.36 Å, and lies 0.9 Å off the site. At a charge of 0, with one unpaired electron and 82% of the atoms' spin on one Nb, it has 4 Si at 2.48 to 2.56 Å, where Si had 4 Si at 2.36 Å, and lies 0.3 Å off the site. At a charge of −1, with two unpaired electrons and 82% of the atoms' spin on one Nb, it has 4 Si at 2.47 to 2.51 Å, where Si had 4 Si at 2.36 Å.", "At a charge of −1 the defect can capture a hole from the valence-band top, which frees 0.71 eV. The atoms then move, by 2.0 amu^½ Å in mass-weighted distance, and give 0.08 eV to phonons, so the emission peaks at 0.63 eV. By the forces that set off that motion, the phonons' mean energy is 36 meV, and so the Huang–Rhys factor is 2.3. That makes the band 0.13 eV wide at half its height in the cold, and 0.17 eV at 300 K. The two states' parabolas cross 1.2 eV up, which is the classical barrier to capture without light. Any error in HSE06's gap passes into these energies. Stiff modes rule the phonons' mean energy, so the Huang–Rhys factor is a lower bound. This isn't the light of a transition within Nb's own d or f shells, which wasn't calculated. In our tests of an earlier version of this method in GaN, emission peaks were 0.15 to 0.9 eV too low, or 4 to 26% of its gap. This capture's relaxation rests on one k-point in the first supercell, and has no usable check on more. ", "Where Nb has a partly filled d or f shell, its levels are less sure, since r²SCAN misplaces such a shell.", "The chemical potentials rest on energies at 0 K in r²SCAN, by our DFT code, of the elements, the host and any competing phases, each relaxed within its symmetry and searched for lower magnetic states in small cells. Those phases were picked from lists of known and predicted crystals by earlier calculations and learned potentials' estimates, so one may have been missed. Unmeasured cells that seem to be only the host with a little of the guest weren't counted."], "on HSE06": ["Our DFT code then relaxed the perfect cell and three of the defect's structures in HSE06, on the same lattice. The perfect cell's atoms hardly moved. The valence-band top is the perfect cell's highest level, moved by HSE06's step from its k-point to the true top, and the gap of 1.1 eV is HSE06's by our DFT code.", "At each structure's end our DFT code searched for a lower electronic state, with the net spin free. The atoms were held in that search, so it can miss a state that is lower only once they have moved. For the states that count it found none more than 0.03 eV lower.", "With r²SCAN, VASP also relaxed the states that are stable or nearly so in a larger supercell, of 128 atoms whose images lie 15.4 Å apart, and corrected them likewise. That changed their energies by +0.32 eV at +1, +0.17 eV at 0 and 0.00 eV at −1. In that cell they and the perfect crystal were last relaxed with four k-points in place of one, which by itself changed their energies by up to 0.17 eV. HSE06 wasn't run in that cell, and its energies at those charges are given the same changes. A still larger cell might move a level by up to as much again, either way. Any other charge takes the change of the nearest one that was repeated.", "As the Fermi level rises through the gap, the defect's charge goes from +1 to 0, then −1. (+1/0) lies 0.34 eV above the valence-band top and 0.80 eV below the conduction-band bottom. (0/−1) lies 0.68 eV above the valence-band top and 0.46 eV below the conduction-band bottom.", "Counting from the valence-band top, the study from r²SCAN's energies, in the same gap, has (+1/0) at 0.42 eV; (0/−1) at 0.71 eV.", "At a charge of +1, it has 4 Si at 2.45 to 2.78 Å, where Si had 4 Si at 2.36 Å, and lies 0.9 Å off the site. At a charge of 0, with one unpaired electron and 76% of the atoms' spin on one Nb, it has 4 Si at 2.46 to 2.54 Å, where Si had 4 Si at 2.36 Å, and lies 0.3 Å off the site. At a charge of −1, with two unpaired electrons and 70% of the atoms' spin on one Nb, it has 4 Si at 2.45 to 2.50 Å, where Si had 4 Si at 2.36 Å.", "The defect's own relaxation in HSE06 gained 0.01 eV at +1, 0.01 eV at 0 and 0.00 eV at −1.", "At a charge of −1 the defect can capture a hole from the valence-band top, which frees 0.68 eV. The atoms then move, by 2.0 amu^½ Å in mass-weighted distance, and give 0.11 eV to phonons, so the emission peaks at 0.57 eV. By the forces that set off that motion, the phonons' mean energy is 39 meV, and so the Huang–Rhys factor is 2.8. That makes the band 0.15 eV wide at half its height in the cold, and 0.19 eV at 300 K. The two states' parabolas cross 0.73 eV up, which is the classical barrier to capture without light. Any error in HSE06's gap passes into these energies. Stiff modes rule the phonons' mean energy, so the Huang–Rhys factor is a lower bound. This isn't the light of a transition within Nb's own d or f shells, which wasn't calculated. This hybrid's light, as it's calculated here, wasn't checked against measurement. This capture's relaxation rests on one k-point in the first supercell, and has no usable check on more. ", "Where Nb has a partly filled d or f shell, its levels are less sure, since its starting structures and spins come from semilocal functionals, and a hybrid too can misplace such a shell."], "on DD-RSH-CAM": ["Our DFT code then relaxed the perfect cell and three of the defect's structures in DD-RSH-CAM, on the same lattice. The perfect cell's atoms hardly moved. The valence-band top is the perfect cell's highest level, moved by DD-RSH-CAM's step from its k-point to the true top, and the gap of 1.1 eV is DD-RSH-CAM's by our DFT code. DD-RSH-CAM's share of exact exchange falls from 100% at short range to 8% at long range, which is the inverse of the crystal's electronic permittivity, and is half way between at 0.4 Å.", "At each structure's end our DFT code searched for a lower electronic state, with the net spin free. The atoms were held in that search, so it can miss a state that is lower only once they have moved. For the states that count it found none more than 0.03 eV lower.", "With r²SCAN, VASP also relaxed the states that are stable or nearly so in a larger supercell, of 128 atoms whose images lie 15.4 Å apart, and corrected them likewise. That changed their energies by +0.32 eV at +1, +0.17 eV at 0 and 0.00 eV at −1. In that cell they and the perfect crystal were last relaxed with four k-points in place of one, which by itself changed their energies by up to 0.17 eV. DD-RSH-CAM wasn't run in that cell, and its energies at those charges are given the same changes. A still larger cell might move a level by up to as much again, either way. Any other charge takes the change of the nearest one that was repeated.", "As the Fermi level rises through the gap, the defect's charge goes from +1 to 0, then −1. (+1/0) lies 0.36 eV above the valence-band top and 0.73 eV below the conduction-band bottom. (0/−1) lies 0.64 eV above the valence-band top and 0.45 eV below the conduction-band bottom.", "Counting from the valence-band top, the study from r²SCAN's energies, in HSE06's gap of 1.1 eV, has (+1/0) at 0.42 eV; (0/−1) at 0.71 eV. That puts (+1/0) 0.72 eV and (0/−1) 0.43 eV below HSE06's conduction-band bottom.", "At a charge of +1, it has 4 Si at 2.45 to 2.77 Å, where Si had 4 Si at 2.36 Å, and lies 0.9 Å off the site. At a charge of 0, with one unpaired electron and 76% of the atoms' spin on one Nb, it has 4 Si at 2.46 to 2.54 Å, where Si had 4 Si at 2.36 Å, and lies 0.3 Å off the site. At a charge of −1, with two unpaired electrons and 70% of the atoms' spin on one Nb, it has 4 Si at 2.45 to 2.50 Å, where Si had 4 Si at 2.36 Å.", "The defect's own relaxation in DD-RSH-CAM gained 0.01 eV at +1, 0.01 eV at 0 and 0.00 eV at −1.", "At a charge of −1 the defect can capture a hole from the valence-band top, which frees 0.64 eV. The atoms then move, by 2.0 amu^½ Å in mass-weighted distance, and give 0.12 eV to phonons, so the emission peaks at 0.52 eV. By the forces that set off that motion, the phonons' mean energy is 39 meV, and so the Huang–Rhys factor is 3.1. That makes the band 0.16 eV wide at half its height in the cold, and 0.20 eV at 300 K. The two states' parabolas cross 0.58 eV up, which is the classical barrier to capture without light. Any error in DD-RSH-CAM's gap passes into these energies. Stiff modes rule the phonons' mean energy, so the Huang–Rhys factor is a lower bound. This isn't the light of a transition within Nb's own d or f shells, which wasn't calculated. This hybrid's light, as it's calculated here, wasn't checked against measurement. This capture's relaxation rests on one k-point in the first supercell, and has no usable check on more. ", "Where Nb has a partly filled d or f shell, its levels are less sure, since its starting structures and spins come from semilocal functionals, and a hybrid too can misplace such a shell."]}, "run_times": ["HSE06 single point, with a search for lower states, in our DFT code (54 atoms): 11 s on one H100.", "HSE06 relaxation, with a search for lower states, in our DFT code, 2 runs (54 atoms): 13 to 17 s each on one H200.", "HSE06 band edges of the host in our DFT code (2 atoms): 4 s on 16 vCPUs (AMD EPYC).", "HSE06 relaxation, with a search for lower states, in our DFT code (54 atoms): 238 s on 8 vCPUs (AMD EPYC).", "HSE06 relaxation, with a search for lower states, in our DFT code (54 atoms): 19 s on one H100.", "DD-RSH-CAM single point, with a search for lower states, in our DFT code (54 atoms): 16 s on one H100.", "DD-RSH-CAM relaxation, with a search for lower states, in our DFT code, 3 runs (54 atoms): 11 to 26 s each on one H100.", "DD-RSH-CAM band edges of the host in our DFT code (2 atoms): 5 s on 16 vCPUs (AMD EPYC).", "DD-RSH-CAM relaxation, with a search for lower states, in our DFT code (54 atoms): 230 s on 8 vCPUs (AMD EPYC).", "HSE06 single point, with a search for lower states, in our DFT code (54 atoms): 435 s on 8 vCPUs (Intel Xeon).", "DD-RSH-CAM single point, with a search for lower states, in our DFT code (54 atoms): 234 s on 8 vCPUs (AMD EPYC).", "HSE06 single point of a reference in our DFT code, 2 runs (1 to 2 atoms): 7 to 20 s each on 8 vCPUs (AMD EPYC).", "r²SCAN single point, with a search for lower states, in our DFT code, 4 runs (54 atoms): 35 to 52 s each on 8 vCPUs (AMD EPYC).", "r²SCAN single point of a reference in our DFT code, 2 runs (1 to 2 atoms): 2 to 5 s each on 8 vCPUs (AMD EPYC).", "G₀W₀ of the host in our DFT code (2 atoms): 5 s on 32 vCPUs (AMD EPYC).", "G₀W₀ of a doped supercell in our DFT code (54 atoms): 38 s on 16 vCPUs (AMD EPYC)."]}